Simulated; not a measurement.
{"formula": "Mg5Cu4Zn", "space_group": "P4/mmm", "property": "optical response and colour of a metal", "method": {"name": "r²SCAN", "program": "dft", "known_error": "In our tests on 21 metals, its reflectance near 633 nm missed the measured one by 4 percentage points in the median, but by 19 to 28 in copper, TiN and AuAl₂, and in an earlier test by 38 in VN."}, "notes": ["The spectrum is that of independent particles, without local fields or spin–orbit coupling. The free electrons' damping isn't calculated, but taken as 0.1 eV. The transitions between bands are smeared by 0.1 eV, and their lifetimes, which would smooth peaks and dips, are left out.", "A reflectance is a flat surface's at normal incidence, and the colour is that of its mirror reflection in daylight. They and ε are means over polarisations. The film is free-standing and has that mean ε, and the sunlight is AM1.5G. The sphere is far smaller than the wavelength, and a value for a range is a mean over photon energy.", "r²SCAN puts the filled d bands of Cu too high, so any transitions from them begin too low, in a true metal by some tenths of an eV.", "The lowest plasmon is taken as the first energy at which ε₁ rises through zero with an ε₂ under 2, or under 5 if that zero is sharp. The strongest peak of energy loss can lie far higher. Over 8 eV ε₁ often grazes zero, so the plasmon can be many eV wide, and another zero could have counted. Its energy hasn't been tested against measurement."], "values": {"unscreened_plasma_energy_of_free_electrons_eV": 7.84, "least_unscreened_plasma_energy_over_polarisations_eV": 7.53, "polarisation_of_plasmon_and_onset": "none, as they are those of the mean ε", "lowest_plasmon_eV": 12.05, "interband_onset_eV": null, "reflectance_percent": {"450 nm": 83, "550 nm": 85, "633 nm": 83, "650 nm": 82}, "permittivity_at_633_nm": {"ε1": -28, "ε2": 18}, "interband_ε2": {"0.5 eV": 36, "0.75 eV": 33, "1 eV": 21, "1.25 eV": 26, "1.5 eV": 38, "2 eV": 16, "3 eV": 4.0, "5 eV": 2.9}, "plasmonic_quality_−ε1/ε2_at_633_nm": 1.5, "colour_CIELAB": {"L*": 94, "a*": -1, "b*": 1, "C*": 2}, "sunlight_absorbed_by_an_opaque_piece_percent": 17, "daylight_through_a_10_nm_film_percent": 22, "width_of_hyperbolic_range_eV": 0.0, "absorption_of_a_small_sphere_in_water_um2_per_um3": {"400 to 700 nm": 9.5, "700 to 1350 nm": 2.3}, "mean_interband_ε2_from_800_to_2500_nm": 30}, "structure": {"cell": {"a": 3.15, "c": 15.713}, "sites": [["Mg", "1a", 0, 0, 0], ["Mg", "2g", 0, 0, 0.1956], ["Mg", "2g", 0, 0, 0.3909], ["Cu", "2h", 0.5, 0.5, 0.0981], ["Cu", "2h", 0.5, 0.5, 0.293], ["Zn", "1d", 0.5, 0.5, 0.5]], "relaxed_in": "r²SCAN", "starting_structure": "a calculated one from the Alexandria database"}, "ground_state": {"method": "r²SCAN", "program": "dft", "energy_above_hull_meV_per_atom": 71, "magnetic_order": "none"}, "notes_on_the_results": {"notes": ["The free electrons' plasma energy is 7.84 eV (8.0 across c and 7.5 along c). With the transitions between bands, the lowest plasmon lies at 12.05 eV, where the mean ε₁ rises through zero and ε₂, with the free electrons' part, is 0.72.", "Up to 8 eV, the mean ε₂ of the transitions between bands has local peaks of 41 at 1.4 eV and 5.4 at 3.8 eV. It is already over 1 at 0.3 eV, the lowest energy that is looked at, so no onset is given. A clear window, in which it stays under 1 just above the plasmon, is looked for only where the plasmon lies under 5 eV.", "The absorption of a small sphere of it in water has no strong, clear peak between 0.5 and 5 eV, but rises to 179 μm² per μm³ by 5 eV. The sphere's plasmon needs ε₁ near −3.5 and a small ε₂."]}, "run_times": {"this_property": ["r²SCAN single point with independent-particle optics (10 atoms, 392 k-points, 120 bands, k·p interpolation between the k-points): 1.8 min on 4 vCPUs (AMD EPYC)."]}}